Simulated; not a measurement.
{"formula": "Y2CoRhGa", "space_group": "Imm2", "property": "magnetic ordering temperature, exchange couplings and magnons", "method": {"name": "r²SCAN linear response, with a classical Monte Carlo", "program": "The DFT code and UppASD 6.0.2"}, "notes": ["The spins are turned slightly, with all the electrons free to relax, and the energy is mapped on E = −Σ J e·e over pairs of unit vectors, so a positive J favours parallel spins.", "The Curie–Weiss temperature is much rougher than an ordering temperature, and can have the wrong sign where couplings compete.", "A coupling's neighbours are the number of such pairs that an atom of its first site has, on average.", "The remaining notes are on the crystal's structure and ground state.", "r²SCAN puts the magnetic metals Cr, Fe and Co too low in energy beside many of their compounds, so one that has been made can seem unstable, most of all where that element is among its competing phases.", "r²SCAN can give a metal moments that are too large, or that the real one lacks, and can choose the wrong order."], "caution": "Some of these results are doubtful; see the notes after them.", "structure": {"cell": {"a": 4.196, "b": 8.341, "c": 5.507}, "sites": [["Y", "4d", 0, 0.2928, 0], ["Co", "2a", 0, 0, 0.2662], ["Rh", "2a", 0, 0, 0.7133], ["Ga", "2b", 0, 0.5, 0.5118]], "relaxed_in": "r²SCAN", "starting_structure": "a calculated one from the Open Quantum Materials Database"}, "values": {"curie_temperature_K": 166, "mean_field_temperature_K": 224, "curie_weiss_temperature_K": 224, "model_keeps_the_order": true, "magnon_bandwidth_meV": 214, "mean_spins_with_what_they_induce_μB": {"Co": 1.05}, "chief_couplings": [{"pair": "Co–Co", "distance_Å": 4.2, "neighbours": 2, "J_meV": 14.0}, {"pair": "Co–Co", "distance_Å": 5.42, "neighbours": 8, "J_meV": 2.4}, {"pair": "Co–Co", "distance_Å": 5.51, "neighbours": 2, "J_meV": -3.6}, {"pair": "Co–Co", "distance_Å": 6.92, "neighbours": 4, "J_meV": 4.1}, {"pair": "Co–Co", "distance_Å": 8.04, "neighbours": 8, "J_meV": 0.44}, {"pair": "Co–Co", "distance_Å": 8.34, "neighbours": 2, "J_meV": -2.1}, {"pair": "Co–Co", "distance_Å": 8.39, "neighbours": 2, "J_meV": 1.8}]}, "ground_state": {"method": "r²SCAN", "program": "dft", "energy_above_hull_meV_per_atom": 67, "magnetic_order": "ferromagnetic"}, "notes_on_the_results": {"notes": ["In this calculation it is a metal. The moments on Y (0.12 μB) and Rh (0.11 μB) count as induced, and not as spins. Induced moments are by Hirshfeld's partitioning.", "All of one atom's couplings add up to: Co +57.9 meV. The model fades them out between 12 and 24 Å, and each sum is of the faded ones, though the chief couplings are given whole.", "In the model this order is stable against every small turn, so no spiral, canting or other order lies lower.", "Moments this small change their size as they turn, which the model leaves out, so the temperatures may be wrong by a factor of two or more.", "The magnons are from linear spin-wave theory without anisotropy, and the stiffness D of ħω = Dq² is 537 meV Å², the geometric mean of three principal values that run from 270 to 790. That is an exchange stiffness A of 2.3 pJ/m. But the long waves depend too much on distant couplings for that to be given as a value. The higher magnons would be broadened by the electrons' spin flips. The model holds these small moments at a fixed size, so its magnons may be far off.", "The response is on a k-mesh of 1,080 points, with a smearing of 0.1 eV.", "A metal's distant couplings converge slowly. In our test on 142 metals of up to 16 atoms, by the force theorem, a k-mesh 1.5 times as fine, with the couplings faded out by 36 Å, changed the mean-field temperature by a median 1%. It changed those stiffnesses and magnon speeds that we would give as values by a median 3%, and one in ten by over 14%, and it reversed the order's stability against small turns in 9 of the metals."]}, "run_times": {"this_property": ["r²SCAN single point (5 atoms, 160 k-points, spin-polarised, light settings): 12 s on 4 vCPUs (AMD EPYC).", "r²SCAN single point with exchange couplings (5 atoms, 1,080 k-points, spin-polarised): 23 min on 8 vCPUs (Intel Xeon).", "UppASD, classical Heisenberg Monte Carlo temperature scan with the model's ground state and spin waves (1 spin and 311 couplings per cell, supercells of some thousands of spins): 5.0 min on 2 vCPUs (AMD EPYC).", "Together these used 3.3 vCPU-hours."]}}